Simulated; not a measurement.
{"formula": "CrFeAl2", "space_group": "Fm-3m", "property": "plasma frequency and Fermi velocity", "method": {"name": "r²SCAN", "program": "The DFT code and BoltzTraP2 26.3.1", "known_error": "In our tests on 28 metals, its plasma frequencies missed the measured ones by 13% in the median and were mostly too high, most of all in the magnets Fe and FeSn, at 1.7 and 2.6 times the measured."}, "notes": ["BoltzTraP2 interpolated the bands from 145 irreducible k-points. The sums over the Fermi surface are at 300 K, without spin–orbit coupling. The plasma frequency is Drude's, unscreened. All electrons are taken to have one mean free path λ, which isn't calculated. Correlations that make electrons heavier are left out.", "These are the figures of the magnetic order that is given, and can change much with that order.", "The remaining notes are on the crystal's structure and ground state.", "r²SCAN puts the magnetic metals Cr, Fe and Co too low in energy beside many of their compounds, so one that has been made can seem unstable, most of all where that element is among its competing phases.", "r²SCAN can give a metal moments that are too large, or that the real one lacks, and can choose the wrong order."], "values": {"plasma_frequency_eV": 4.59, "rms_fermi_velocity_1e5_m_per_s": 4.87, "resistivity_times_mean_free_path_1e-16_ohm_m2": 12.1, "spin_polarisation_of_current_percent": -2}, "structure": {"cell": {"a": 5.903}, "sites": [["Cr", "4a", 0, 0, 0], ["Fe", "4b", 0.5, 0.5, 0.5], ["Al", "8c", 0.25, 0.25, 0.25]], "relaxed_in": "r²SCAN", "starting_structure": "a calculated one from the Alexandria database"}, "ground_state": {"method": "r²SCAN", "program": "dft", "energy_above_hull_meV_per_atom": 52, "magnetic_order": "ferromagnetic"}, "notes_on_the_results": {"notes": ["The mean plasma frequency is 3.22 eV for the majority spin and 3.27 eV for the minority spin, which add in squares. In these sums the two spins have 0.14 and 0.30 states per eV and atom, with root-mean-square velocities of 6.07 and 4.20 × 10⁵ m/s. With one relaxation time, the current's spin polarisation is 2%, in favour of the minority spin."]}, "run_times": {"this_property": ["r²SCAN single point with band energies, 3 runs (4 atoms, 16×16×16 k-mesh, spin-polarised): from 16 s (bands at 56 k-points) to 27 s (bands at 320 k-points) on 4 vCPUs (Intel Xeon), summing to 60 s.", "BoltzTraP2, band interpolation and Boltzmann transport, 2 runs (4 atoms, 6 bands): 12 s (56 irreducible k-points) and 13 s (145 irreducible k-points) on 4 vCPUs (AMD EPYC).", "Together these used 5.7 vCPU-minutes."]}}